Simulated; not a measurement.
{"formula": "Nb3Fe8Ir", "space_group": "P3m1", "property": "magnetic ground state among collinear orders", "method": {"name": "r²SCAN", "program": "dft", "known_error": "On metals of V to Ni other than oxides and halides in our tests, it told rightly whether a magnet has a net moment or is an antiferromagnet in 82 of 96, made strong magnets' net moments 14% too large on average, and gave moments to 13 of 22 that have no magnetic order. Its competing phases and elements may have used any of our builds. Put on one zero, their energies agreed within 0.13 meV per atom in nine of ten, but about one magnetic run in fifty ended in another state."}, "notes": ["The moments are spins alone, and a site's is that within a sphere whose radius is about 0.4 of its atom's shortest bond.", "A label such as Nb1 counts that element's sites, in the structure's order.", "The values with spin–orbit coupling rest on a further run, with no atom moved and the spins started along c. All the others leave it out.", "The polarisation is averaged over about 0.1 eV.", "Moments that are too large can reverse the polarisation's sign, as they do in iron.", "r²SCAN puts the magnetic metals Cr, Fe and Co too low in energy beside many of their compounds, so one that has been made can seem unstable, most of all where that element is among its competing phases.", "In our tests r²SCAN made most magnetic metals' net moments too large, a few by over half. A weak moment can be several times too large, and even a large one may not be real."], "caution": "Some of these results are doubtful; see the notes after them.", "structure": {"cell": {"a": 4.837, "c": 7.9}, "sites": [["Nb", "1a", 0, 0, 0], ["Nb", "1a", 0, 0, 0.3917], ["Nb", "1b", "1/3", "2/3", 0.5354], ["Fe", "1c", "2/3", "1/3", 0.452], ["Fe", "1c", "2/3", "1/3", 0.9533], ["Fe", "3d", 0.497, 0.503, 0.2038], ["Fe", "3d", 0.835, 0.165, 0.7039], ["Ir", "1b", "1/3", "2/3", 0.9035]], "relaxed_in": "r²SCAN", "starting_structure": "a calculated one from the Alexandria database"}, "values": {"magnetic_order": "ferrimagnetic", "kind_of_order_is_decided_in_this_method": true, "net_moment_μB_per_formula_unit": 18.22, "magnetisation_T": 1.33, "site_moments_μB": {"Nb1": -0.52, "Nb2": -0.41, "Nb3": -0.4, "Fe1": 2.59, "Fe2": 2.7, "Fe3": 2.55, "Fe4": 2.51, "Ir": 0.56}, "spin_polarisation_at_fermi_level_percent": 7, "with_spin_orbit": {"sizes_of_spin_moments_μB": {"Nb": {"from": 0.4, "to": 0.5}, "Fe": {"from": 2.5, "to": 2.7}, "Ir": 0.55}, "net_spin_moment_μB_per_formula_unit": 18.26}, "without_it_on_the_same_k_points": {"sizes_of_spin_moments_μB": {"Nb": {"from": 0.39, "to": 0.51}, "Fe": {"from": 2.51, "to": 2.7}, "Ir": 0.56}, "net_spin_moment_μB_per_formula_unit": 18.3}, "list_of_orders": [{"order": "parallel spins on Fe1, Fe2, Fe3 and Fe4 with Nb1 opposed", "energy_meV_per_magnetic_atom": 0}, {"order": "spins opposed in all of the Fe1–Fe3 pairs at 2.42 Å, none of the Fe2–Fe4 pairs at 2.42 Å, none of the Fe2–Fe3 pairs at 2.44 Å and none of the Fe1–Fe4 pairs at 2.44 Å", "energy_meV_per_magnetic_atom": 19.1}, {"order": "spins opposed in none of the Fe1–Fe3 pairs at 2.42 Å, none of the Fe2–Fe4 pairs at 2.42 Å, none of the Fe2–Fe3 pairs at 2.44 Å and all of the Fe1–Fe4 pairs at 2.44 Å", "energy_meV_per_magnetic_atom": 30}]}, "ground_state": {"method": "r²SCAN", "program": "dft", "energy_above_hull_meV_per_atom": 94}, "notes_on_the_results": {"notes": ["By their coarse meshes of k-points, the list's energies can be several meV off.", "Another structure of this formula, one from OQMD in space group R3m, lies 11 meV per atom below the crystal.", "This is the lowest state found from 20 collinear starts. The list's distances and energies, per Fe, are from rougher runs with fewer k-points, on the structure relaxed from parallel spins. With the two compared states relaxed and with the full k-points, the best other state whose large spins aren't parallel lies 9.9 meV per Fe higher. The list leaves out further states, from +33 up.", "The best other state, which lay at +19.1 meV per Fe in the rougher runs, has relaxed into a structure that differs from the ground state's by shifts of up to 0.10 Å. A start with parallel spins that is relaxed from there reaches no clearly lower form."]}}